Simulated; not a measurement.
{"formula": "K2GeAs2", "space_group": "Ibam", "property": "point defect", "of": {"defect": "As on Ge's site"}, "method": {"name": "HSE06 supercell at one k-point, with the atoms held where r²SCAN+rVV10 left them after a search in PBEsol, and corrected for its size", "program": "VASP 6.6.1, with our DFT code for the band gap and the permittivities, and pydefect 0.10.1 for the correction"}, "notes": ["Charges from +1 to −1 were calculated, in a supercell of 50 atoms whose images lie 12.3 Å apart. There, at one mean-value k-point, away from Γ, VASP relaxed eleven defect structures with PBEsol, and then, with r²SCAN+rVV10, the best at each charge that the defect held. A relaxation stops, often at its first step in the second functional, once it is predicted to gain under 4 meV more in the first or 8 meV in the second, and that gain is counted. One that runs out of steps may have up to 50 meV left. The size correction (after Kumagai and Oba) uses a static permittivity of 7.2 to 16.5 by axis.", "Only the nearest neighbours are listed, so longer bonds may be left out."], "caution": "The crystal's structure or ground state is in some doubt; see the notes after the results.", "values": {"host_band_gap_eV": 1.57, "stable_charges": [1, 0, -1], "transition_levels": [{"charges": "+1/0", "above_valence_band_eV": 0.8, "below_conduction_band_eV": 0.77}, {"charges": "0/-1", "above_valence_band_eV": 1.29, "below_conduction_band_eV": 0.29}]}, "structure": {"cell": {"a": 6.957, "b": 13.291, "c": 6.528}, "sites": [["K", "8j", 0.1662, 0.3575, 0], ["Ge", "4a", 0, 0, 0.25], ["As", "8j", 0.1736, 0.1039, 0]], "relaxed_in": "r²SCAN+rVV10", "starting_structure": "a measured one from the Crystallography Open Database"}, "ground_state": {"method": "r²SCAN+rVV10", "program": "our DFT code", "energy_above_hull_meV_per_atom": 0, "magnetic_order": "none"}, "notes_on_the_results": {"notes": ["VASP then ran HSE06 on three of the defect's structures and on the perfect cell, with the atoms held. Those are the states that were stable in r²SCAN or might become so, and the hybrid hasn't tested any other charge. The valence-band top is the perfect cell's highest level, moved by r²SCAN's step from its k-point to the true top, and the gap of 1.6 eV is HSE06's by our DFT code.", "As the Fermi level rises through the gap, the defect's charge goes from +1 to 0, then −1. (+1/0) lies 0.80 eV above the valence-band top and 0.77 eV below the conduction-band bottom. (0/−1) lies 1.29 eV above the valence-band top and 0.29 eV below the conduction-band bottom.", "Counting from the valence-band top, the study from r²SCAN+rVV10's energies, in the same gap, has (+1/0) at 0.60 eV; (0/−1) at 1.11 eV.", "At a charge of +1, it has 4 As at 2.43 Å, where Ge had 4 As at 2.46 Å. At a charge of 0, with one unpaired electron and 76% of the atoms' spin on five As, it has 4 As at 2.51 Å, where Ge had 4 As at 2.46 Å. At a charge of −1, it has 4 As at 2.62 Å, where Ge had 4 As at 2.46 Å.", "The remaining notes are on the crystal's structure and ground state.", "At its size, the gap in r²SCAN+rVV10 is typically 20 to 40% too narrow, by our tests, and can be under half the real one."], "on_the_method": {"known_error": "This sort of defect wasn't checked systematically, but donors' levels deeper than 0.1 eV were 0.3 eV from measured ones on average, and anion vacancies' 0.5 eV."}}, "run_times": {"this_property": ["Our DFT code, r²SCAN single point, 2 runs (10 atoms): 6 s (32 k-points) and 16 s (128 k-points) on 4 vCPUs (AMD EPYC).", "Our DFT code, r²SCAN single point with band energies, 3 runs (10 atoms, 32 k-points): from 12 s (bands at 17 k-points) to 22 s (bands at 61 k-points) on 4 vCPUs (AMD EPYC), summing to 46 s.", "Our DFT code, HSE06 single point with band energies (10 atoms, 48 k-points, bands at 2 k-points): 22 min on 16 vCPUs (Intel Xeon).", "Our DFT code, r²SCAN single point with band energies (10 atoms, 75 k-points, bands at 4 k-points): 14 s on 4 vCPUs (Intel Xeon).", "Our DFT code, r²SCAN DFPT Γ-point phonons, permittivity and Born charges with their ground state (10 atoms, 75 k-points, further k-points of its own for the field's response): 53 s on 16 vCPUs (Intel Xeon).", "pydefect, finite-size charge corrections, 12 runs: 2 to 4 s each on 4 vCPUs, summing to 27 s.", "Its runs, timed or not, include those on the perfect crystal, and the semilocal search for the defect's structures."]}}